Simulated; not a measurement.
{"formula": "Fe3Zn4", "space_group": "P6_3/m", "property": "magnetic ground state among collinear orders", "method": {"name": "r²SCAN", "program": "dft", "known_error": "On metals of V to Ni other than oxides and halides in our tests, it told rightly whether a magnet has a net moment or is an antiferromagnet in 82 of 96, made strong magnets' net moments 14% too large on average, and gave moments to 13 of 22 that have no magnetic order. Its competing phases and elements may have used any of our builds. Put on one zero, their energies agreed within 0.13 meV per atom in nine of ten, but about one magnetic run in fifty ended in another state."}, "notes": ["The moments are spins alone, and a site's is that within a sphere whose radius is about 0.4 of its atom's shortest bond.", "A label such as Zn2 counts that element's sites, in the structure's order.", "r²SCAN puts the magnetic metals Cr, Fe and Co too low in energy beside many of their compounds, so one that has been made can seem unstable, most of all where that element is among its competing phases.", "Plain r²SCAN's moments in the antiferromagnetic metals that we tested were about right where the measured ones are large, but 1 to 2 μB too high where those are about 2 μB or less. Plain r²SCAN also gives moments, small or large, to many metals that have no magnetic order."], "caution": "Some of these results are doubtful; see the notes after them.", "structure": {"cell": {"a": 7.005, "c": 4.269}, "sites": [["Fe", "6h", 0.0428, 0.2199, 0.25], ["Zn", "2c", "1/3", "2/3", 0.25], ["Zn", "6h", 0.4707, 0.3814, 0.25]], "relaxed_in": "r²SCAN", "starting_structure": "a calculated one from the Open Quantum Materials Database"}, "values": {"magnetic_order": "antiferromagnetic", "kind_of_order_is_decided_in_this_method": true, "net_moment_μB_per_formula_unit": 0.0, "site_moments_μB": {"Fe": [2.75, -2.75], "Zn2": [0.03, -0.03]}, "list_of_orders": [{"order": "the ground state's order (spins opposed in none of the Fe–Fe pairs at 2.44 Å, none at 2.56 Å and 2/3 at 4.77 Å)", "energy_meV_per_magnetic_atom": -20}, {"order": "parallel spins", "energy_meV_per_magnetic_atom": 0}, {"order": "spins opposed in none of the Fe–Fe pairs at 2.44 Å, half at 2.56 Å and 1/4 at 4.77 Å", "energy_meV_per_magnetic_atom": 117}, {"order": "spins opposed in 1/3 of the Fe–Fe pairs at 2.44 Å, 1/3 at 2.56 Å and 1/3 at 4.77 Å", "energy_meV_per_magnetic_atom": 135}]}, "ground_state": {"method": "r²SCAN", "program": "dft", "energy_above_hull_meV_per_atom": 43}, "notes_on_the_results": {"notes": ["By their coarse meshes of k-points, the list's energies can be several meV off.", "Another structure of this formula, one from OQMD in space group P6_3/m too but with its atoms arranged differently, lies 10 meV per atom below the crystal.", "Spins are parallel out to 4.27 Å, and opposed in 2/3 of the Fe–Fe pairs at 4.76 Å and in none at 4.92 Å.", "This is the lowest state found from 14 collinear starts. The list's distances and energies, per Fe, are from rougher runs with fewer k-points, on the structure relaxed from parallel spins. With the two compared states relaxed and with the full k-points, this state lies 24 meV per Fe below parallel spins. The list leaves out further states, from +208 up.", "In its magnetic order, a distortion strains the crystal by up to 1.1% and shifts atoms by up to 0.08 Å, which is averaged out in the structure that is given."]}}